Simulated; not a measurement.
{"formula": "AgAuSb4", "space_group": "P2_1/c", "property": "Bader charges", "method": {"name": "r²SCAN+rVV10, with Bader's analysis of the density", "program": "our DFT code", "known_error": "In our tests on over 100 crystals, our DFT code's and VASP's mean charges of an element differed by 0.01 e in the median, and by about 0.3 e at most, in perchlorates, where our DFT code's match a calculation with all the electrons."}, "notes": ["Sites are numbered by element in the order of the structure's list, and are given only where an element's atoms differ by 0.05 e or more.", "A Bader charge is not an oxidation state: in a salt it's usually smaller, and in an alloy it also counts how the atoms share the space.", "Our own script averages the atoms' charges, and gives any maximum of the density on a bond between two like atoms of a non-metal or metalloid to those atoms.", "Electrons between the atoms, as in an electride, count as an atom's unless the density has a maximum there.", "The values leave out spin–orbit coupling."], "structure": {"cell": {"a": 6.725, "b": 6.712, "c": 6.7, "beta": 90.48}, "sites": [["Ag", "2a", 0, 0, 0], ["Au", "2d", 0.5, 0, 0.5], ["Sb", "4e", 0.1248, 0.1231, 0.3787], ["Sb", "4e", 0.377, 0.6237, 0.3745]], "relaxed_in": "r²SCAN+rVV10", "starting_structure": "a calculated one from the Alexandria database"}, "values": {"mean_charges_e": {"Ag": -0.23, "Au": -0.7, "Sb": 0.23}, "charges_of_unlike_sites_e": {"Sb1": 0.19, "Sb2": 0.27}, "mean_basin_volumes_Å3": {"Ag": 20.2, "Au": 23.8, "Sb": 26.8}}, "ground_state": {"method": "r²SCAN+rVV10", "program": "our DFT code", "energy_above_hull_meV_per_atom": 74, "magnetic_order": "none"}, "run_times": {"this_property": ["Our DFT code, r²SCAN+rVV10 single point with Bader charges (12 atoms, 288 k-points): 21 s on 16 vCPUs (AMD EPYC)."]}}